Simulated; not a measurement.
{"formula": "Nb4NiGe", "space_group": "P4/mcc", "property": "Bader charges", "method": {"name": "r²SCAN, with Bader's analysis of the density", "program": "our DFT code", "known_error": "In our tests on over 100 crystals, our DFT code's and VASP's mean charges of an element differed by 0.01 e in the median, and by about 0.3 e at most, in perchlorates, where our DFT code's match a calculation with all the electrons."}, "notes": ["A Bader charge is not an oxidation state: in a salt it's usually smaller, and in an alloy it also counts how the atoms share the space.", "Our own script averages the atoms' charges, and gives any maximum of the density on a bond between two like atoms of a non-metal or metalloid to those atoms.", "Electrons between the atoms, as in an electride, count as an atom's unless the density has a maximum there."], "values": {"mean_charges_e": {"Nb": 0.61, "Ni": -1.28, "Ge": -1.16}, "mean_basin_volumes_Å3": {"Nb": 16.5, "Ni": 14.6, "Ge": 17.6}}, "structure": {"cell": {"a": 6.256, "c": 5.007}, "sites": [["Nb", "8m", 0.1486, 0.3339, 0], ["Ni", "2a", 0, 0, 0.25], ["Ge", "2c", 0.5, 0.5, 0.25]], "relaxed_in": "r²SCAN", "starting_structure": "a calculated one, made by putting other elements into a structure from the Materials Project or the Crystallography Open Database and relaxing it with the learned potential PET-OMat"}, "ground_state": {"method": "r²SCAN", "program": "our DFT code", "energy_above_hull_meV_per_atom": 38, "magnetic_order": "none"}, "run_times": {"this_property": ["Our DFT code, r²SCAN single point with Bader charges (12 atoms, 432 k-points): 50 s on 4 vCPUs (AMD EPYC)."]}}